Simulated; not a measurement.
{"formula": "BaFe2(PO4)2", "space_group": "P1", "property": "piezoelectric response", "method": {"name": "r²SCAN+U (U = 2.5 eV on Fe), from the Berry phases and stresses of strained cells, the Born charges and the vibrations at Γ, at 0 K, with those charges from Berry phases, and with the electronic permittivity in HSE06, in its magnetic order", "program": "dft", "known_error": "In our tests of r²SCAN on three crystals like wurtzite, d₃₃ was 2 to 20% from the measured one, and a soft crystal's coefficients, or those whose electrons' and atoms' parts largely cancel, can be much further off; none of those tests was on a magnet."}, "notes": ["Perturbation theory here doesn't take r²SCAN with spin, so the electronic permittivity, on which k² and g rest in part, is HSE06's. In our tests HSE06's electronic permittivity was 5% below the measured one in MnO, and 7 to 25% below PBEsol+U's in four oxides.", "The coefficients are the independent ones of one domain, in Voigt's notation, with x along a and y in the plane of a and b. e is for a held strain, and d for a free crystal. Both change sign in the inverted crystal.", "The remaining notes are on the crystal's structure and ground state.", "In our tests on oxides, the gap in r²SCAN with a U missed measured ones by 0.5 eV on average, and was about as often too wide as too narrow.", "r²SCAN+U can choose the wrong magnetic order, or give one to a crystal that really has none.", "With a U, an order of the d orbitals can distort a crystal far more than it really does."], "values": {"largest_longitudinal_e_C_per_m2": 0.3, "largest_longitudinal_d_pC_per_N": 3.9, "largest_shear_d_pC_per_N": 9.4, "size_of_hydrostatic_d_pC_per_N": 0.6, "largest_longitudinal_g_mV_m_per_N": 42.3, "largest_thickness_coupling_k2_percent": 0.6, "largest_shear_thickness_coupling_k2_percent": 2.9, "largest_clamped_film_e31f_C_per_m2": 0.43, "largest_harvesting_figure_GPa": 2.0, "e_C_per_m2": {"e11": 0.15, "e12": -0.05, "e13": -0.01, "e14": 0.05, "e15": 0.05, "e16": -0.08, "e21": -0.04, "e22": -0.03, "e23": -0.05, "e24": -0.22, "e25": -0.03, "e26": 0.21, "e31": 0.05, "e32": -0.06, "e33": -0.02, "e34": -0.07, "e35": -0.08, "e36": -0.02}, "d_pC_per_N": {"d11": 1.4, "d12": -0.8, "d13": -0.6, "d14": 2.2, "d15": 1.2, "d16": -1.9, "d21": -0.6, "d22": 0.4, "d23": -0.4, "d24": -7.5, "d25": -0.5, "d26": 5.2, "d31": 0.4, "d32": -0.3, "d33": -0.3, "d34": -1.9, "d35": -1.9, "d36": -0.3}}, "structure": {"cell": {"a": 4.882, "b": 4.886, "c": 8.27, "alpha": 73.25, "beta": 73.7, "gamma": 60.16}, "sites": [["Ba", "1a", 0, 0, 0], ["Fe", "1a", 0.1728, 0.1665, 0.4898], ["Fe", "1a", 0.8265, 0.8405, 0.5106], ["P", "1a", 0.4232, 0.4301, 0.7279], ["P", "1a", 0.5822, 0.5793, 0.2728], ["O", "1a", 0.1552, 0.4438, 0.6528], ["O", "1a", 0.2579, 0.853, 0.3394], ["O", "1a", 0.3497, 0.3614, 0.9215], ["O", "1a", 0.4347, 0.7568, 0.6679], ["O", "1a", 0.5769, 0.2495, 0.3419], ["O", "1a", 0.6369, 0.6411, 0.0791], ["O", "1a", 0.7536, 0.1609, 0.665], ["O", "1a", 0.8579, 0.5733, 0.3352]], "relaxed_in": "r²SCAN+U (U = 2.5 eV on Fe)", "starting_structure": "a calculated one from the Materials Project"}, "ground_state": {"method": "r²SCAN+U", "program": "dft", "energy_above_hull_meV_per_atom": 0, "magnetic_order": "antiferromagnetic"}, "notes_on_the_results": {"notes": ["Elastic constants, with the atoms free and no field: C₁₁ = 181, C₁₂ = 72.2, C₁₃ = 43.9, C₂₂ = 192, C₂₃ = 44.4, C₃₃ = 72.6, C₄₄ = 35.9, C₅₅ = 41.0 and C₆₆ = 49.8 GPa, among others.", "The longitudinal e is largest in size along (x, y, z) = (−0.35, 0.81, 0.47), at −0.30 C/m². Of that, −0.03 comes from the electrons with the atoms held, and −0.27 from the atoms' shifts, to which the vibration at 956 cm⁻¹ (59% O and 41% P, by kinetic energy) gives −0.19.", "A plate's most nearly longitudinal thickness vibration has a coupling k² of up to 0.6%, with the plate's normal along (x, y, z) = (−0.22, 0.67, 0.71). Along it, the static permittivity with the cell held is 10.0, and the stiffness against stretching is 124 GPa. A shear thickness vibration's k² is up to 2.9%, with the normal along (x, y, z) = (−0.13, 0.99, 0.00). Its motion is along (x, y, z) = (−0.44, −0.08, 0.90), with an e of 0.29 C/m² in size and a stiffness at zero field of 31.7 GPa. The static permittivity along that normal is 10.2.", "In a film that its substrate holds in the plane, the transverse coefficient e₃₁,f, which is the charge on its faces for a stretch in the plane, is up to 0.43 C/m² in size, with the film's normal along (x, y, z) = (−0.54, 0.77, 0.34). With that normal, e₃₁,f is +0.43 C/m² for a stretch along (x, y, z) = (0.57, 0.63, −0.53), against −0.06 for one across that. Of the +0.43, +0.03 comes from the electrons with the atoms held, and +0.40 from the atoms' shifts, to which the vibration at 956 cm⁻¹ (59% O and 41% P, by kinetic energy) gives +0.36. The harvesting figure e₃₁,f²/ε is up to 2.0 GPa, with the normal along (x, y, z) = (−0.53, 0.77, 0.35), where the film's relative permittivity is 10.3.", "In size, the largest longitudinal d is 3.9 pC/N, along (x, y, z) = (−0.30, 0.78, 0.55). The largest voltage coefficient g of a plate with electrodes on its faces, which is d over the free crystal's permittivity, both along its normal, is 42.3 mV m/N, along (x, y, z) = (−0.27, 0.78, 0.57). The largest shear coefficient of any cut is 9.4 pC/N in size, with the field along (x, y, z) = (−0.14, 0.99, 0.00), and the shear in a plane that contains the field. The hydrostatic coefficient, which is the polarisation that an equal pressure on all sides gives, is 0.6 pC/N in size.", "For comparison, the crystal was relaxed again and calculated wholly in PBEsol, with a U of 3.5 eV on Fe. Its volume there is 1.3% smaller. Its gap on the k-mesh is then 2.81 eV. That gives a largest longitudinal e of 0.36 C/m² and d of 5.5 pC/N. That relaxation, and any run in PBEsol with phonons or Berry phases, count in this record's times, but not in its values.", "The remaining notes are on the crystal's structure and ground state.", "The crystal's relaxation began in space group P-1 with 13 atoms in the primitive cell, and didn't keep that symmetry."]}, "run_times": {"this_property": ["r²SCAN+U finite-difference Γ-point phonons with their ground state (26 atoms, 36 k-points, spin-polarised): 41 min on 16 vCPUs (AMD EPYC).", "r²SCAN+U single point with Berry-phase polarisation, 92 runs (26 atoms, 45 k-points, spin-polarised): 19 to 96 s each on 16 vCPUs, summing to 50 min.", "HSE06 single point (26 atoms, 12 k-points, spin-polarised): 6.5 min on 16 vCPUs (AMD EPYC).", "HSE06 DFPT permittivity and Born charges with their ground state (26 atoms, 12 k-points, further k-points of its own for the field's response, spin-polarised): 5.0 min on 32 vCPUs (Intel Xeon).", "PBEsol+U single point, 2 runs (26 atoms, 36 k-points, spin-polarised): 13 to 26 s each on 16 vCPUs (AMD EPYC).", "PBEsol+U search for the lowest filling of the orbitals (26 atoms, 12 k-points, spin-polarised, light settings): 44 s on 4 vCPUs (AMD EPYC).", "PBEsol+U relaxation, 2 runs (26 atoms, spin-polarised): 34 s (36 k-points, 8 steps) and 61 s (128 k-points, 2 steps) on 16 vCPUs (AMD EPYC).", "PBEsol+U single point with band energies, 2 runs (26 atoms, 128 k-points, spin-polarised): 47 s (bands at 32 k-points) and 93 s (bands at 136 k-points) on 16 vCPUs (AMD EPYC).", "PBEsol+U DFPT Γ-point phonons, permittivity and Born charges with their ground state (26 atoms, 54 k-points, 96-point k-mesh for the field's response in a reduced basis, spin-polarised): 1.8 h on 16 vCPUs (AMD EPYC).", "PBEsol+U single point with Berry-phase polarisation, 13 runs (26 atoms, 45 k-points, spin-polarised): 11 to 30 s each on 16 vCPUs, summing to 4.0 min.", "Together these used 59 vCPU-hours."]}}